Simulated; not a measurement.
{"formula": "Al2CrO5", "space_group": "Cmcm", "property": "band gap", "method": {"name": "HSE06, without phonons or spin–orbit coupling", "program": "dft", "known_error": "In our tests on 44 magnetic insulators of 3d metals, HSE06 missed the measured gap, mostly an edge of absorption, by 0.7 eV on average, and was usually too wide."}, "notes": ["Whether the gap is direct is judged in the zone of the magnetic cell, which is twice as large as the crystal's primitive cell and folds its bands.", "Excitations within a partly filled d shell can absorb light far below this gap.", "The remaining notes are on the crystal's structure and ground state.", "r²SCAN+U can choose the wrong magnetic order, or give one to a crystal that really has none."], "values": {"band_gap_eV": 2.55, "gap_type": "indirect", "least_direct_gap_eV": 2.66, "sizes_of_the_largest_moments_within_atomic_spheres_μB": {"Cr": 1.62}}, "structure": {"cell": {"a": 3.562, "b": 9.333, "c": 9.478}, "sites": [["Al", "8f", 0, 0.1403, 0.0596], ["Cr", "4c", 0, 0.816, 0.25], ["O", "4c", 0, 0.2383, 0.25], ["O", "8f", 0, 0.0476, 0.6163], ["O", "8f", 0, 0.3122, 0.5716]], "relaxed_in": "r²SCAN+U (U = 1 eV on Cr)", "starting_structure": "a calculated one from the Alexandria database"}, "ground_state": {"method": "r²SCAN+U", "program": "dft", "energy_above_hull_meV_per_atom": 62, "band_gap_eV": 1.08, "magnetic_order": "antiferromagnetic"}, "notes_on_the_results": {"notes": ["The remaining notes are on the crystal's structure and ground state.", "Another structure of this formula, one from the Materials Project in space group C2/c, lies 12 meV per atom below the crystal."]}, "run_times": {"this_property": ["HSE06 single point with band energies (32 atoms, 24 k-points, bands at 4 k-points, spin-polarised): 54 s on 16 vCPUs (AMD EPYC)."]}}